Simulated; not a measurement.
{"formula": "YScNi2", "space_group": "Amm2", "property": "optical response and colour of a metal", "method": {"name": "r²SCAN", "program": "dft", "known_error": "In our tests on 21 metals, its reflectance near 633 nm missed the measured one by 4 percentage points in the median, but by 19 to 28 in copper, TiN and AuAl₂, and in an earlier test by 38 in VN."}, "notes": ["The spectrum is that of independent particles, without local fields or spin–orbit coupling. The free electrons' damping isn't calculated, but taken as 0.1 eV. The transitions between bands are smeared by 0.1 eV, and their lifetimes, which would smooth peaks and dips, are left out.", "A reflectance is a flat surface's at normal incidence, and the colour is that of its mirror reflection in daylight. They and ε are means over polarisations. The film is free-standing and has that mean ε, and the sunlight is AM1.5G. The sphere is far smaller than the wavelength, and a value for a range is a mean over photon energy.", "The lowest plasmon is taken as the first energy at which ε₁ rises through zero with an ε₂ under 2, or under 5 if that zero is sharp. The strongest peak of energy loss can lie far higher."], "values": {"unscreened_plasma_energy_of_free_electrons_eV": 4.07, "least_unscreened_plasma_energy_over_polarisations_eV": 2.91, "polarisation_of_plasmon_and_onset": "along a", "lowest_plasmon_eV": 7.56, "interband_onset_eV": null, "reflectance_percent": {"450 nm": 53, "550 nm": 55, "633 nm": 58, "650 nm": 59}, "permittivity_at_633_nm": {"ε1": -4.2, "ε2": 20}, "interband_ε2": {"0.5 eV": 54, "0.75 eV": 36, "1 eV": 32, "1.25 eV": 32, "1.5 eV": 27, "2 eV": 19, "3 eV": 12, "5 eV": 7.2}, "plasmonic_quality_−ε1/ε2_at_633_nm": 0.21, "colour_CIELAB": {"L*": 79, "a*": 1, "b*": 2, "C*": 3}, "sunlight_absorbed_by_an_opaque_piece_percent": 40, "daylight_through_a_10_nm_film_percent": 25, "width_of_hyperbolic_range_eV": 0.0, "absorption_of_a_small_sphere_in_water_um2_per_um3": {"400 to 700 nm": 17, "700 to 1350 nm": 5.1}, "mean_interband_ε2_from_800_to_2500_nm": 35}, "structure": {"cell": {"a": 4.094, "b": 3.602, "c": 9.893}, "sites": [["Y", "2a", 0, 0, 0], ["Sc", "2b", 0.5, 0, 0.2796], ["Ni", "2a", 0, 0, 0.7202], ["Ni", "2b", 0.5, 0, 0.5797]], "relaxed_in": "r²SCAN", "starting_structure": "a calculated one from the Alexandria database"}, "ground_state": {"method": "r²SCAN", "program": "dft", "energy_above_hull_meV_per_atom": 38, "magnetic_order": "none"}, "notes_on_the_results": {"notes": ["The free electrons' plasma energy is 4.07 eV (4.8 along a, 4.2 along b and 2.9 along c). The plasmon is given for light polarised along a, where the crystal conducts best. That polarisation's ε₁ first rises through zero at 4.71 eV, but with an ε₂ of 5.1 that is too damped to count as a plasmon. The lowest zero that is sharp, or has little loss, is the plasmon at 7.56 eV. By axis, the lowest plasmons are: 7.56 eV (a zero at 4.71 eV is too damped) along a, none under 8 eV along b and none under 8 eV (a zero at 0.34 eV is too damped) along c.", "For light polarised along a, the ε₂ of the transitions between bands is already over 1 at 0.3 eV, the lowest energy that is looked at, so no onset is given. A clear window, in which it stays under 1 just above the plasmon, is looked for only where the plasmon lies under 5 eV.", "At 633 nm, depending on the polarisation, it reflects 59% along a, 59% along b and 57% along c, a contrast of 3 points by the unrounded values.", "The absorption of a small sphere of it in water has no strong, clear peak between 0.5 and 5 eV, but rises to 77 μm² per μm³ by 5 eV. The sphere's plasmon needs ε₁ near −3.5 and a small ε₂.", "From 0.35 eV to 1.23 eV, ε₁ is negative for one polarisation and positive for another, and that is the widest of several such stretches. But to count as hyperbolic it has to be larger in size than ε₂ in both, and no such range is 0.05 eV wide. Within that stretch it comes nearest at 0.54 eV, where ε is −78 + 59i along a, −32 + 73i along b and 21 + 54i along c."]}, "run_times": {"this_property": ["r²SCAN single point with independent-particle optics (4 atoms, 864 k-points, 432-point k-mesh for the optics, 74 bands, k·p interpolation between the k-points): 48 s on 4 vCPUs (AMD EPYC)."]}}